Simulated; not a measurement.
{"material": "amorphous Ta₂Zr₂O₉ on InAlAs₂", "family": "amorphous insulators on silicon, germanium and other cubic channels", "design": {"channel": "InAlAs2", "host": "Ta", "guest": "Zr", "share": 0.5, "nitrogen": 0}, "what": "one periodic stack of amorphous Ta₂Zr₂O₉ and InAlAs₂(001), with two interfaces", "formula": "Al24In24Ta20Zr20As40O102", "method": "A stack is periodic, with two abrupt interfaces on InAlAs₂(001), and has no native oxide, interlayer, hydrogen or fixed charge. Both of the channel's faces end in Al and In. The insulator has just enough extra anions to take the electrons of the faces' cut bonds. The channel is an unstrained, ordered cell of eight atoms, and not a random alloy. The insulator was melted and quenched between the faces by the learned potential PET-MAD, with every mass set to 25 u, under restraints that keep the channel whole, its back bonds free of anions, the anions apart and the film unpolarised. Then r²SCAN relaxed it for up to about eight steps at one k-point, with the channel's inner planes held, and lined up the two sides by the potentials at their atoms. The insulator's edges are medians over 6 cells of the glass alone, which PET-MAD quenched and r²SCAN relaxed. They are from PBE0 with 1/ε∞ of exact exchange, in one snapshot of PET-MAD's zero-point and 300 K vibrations. The channel's edges are HSE06's at r²SCAN's lattice, with the valence edge raised as spin–orbit coupling raises r²SCAN's. The code is our DFT code, but for the channel's lattice and spin–orbit shift and the glass's ε∞, which are VASP's.", "check_against_measurements": {"summary": "This method failed its check, against internal photoemission from one group on 12 channels and photoemission from seven groups on silicon. Between channels, a change in the insulator's conduction edge over the channel's valence edge was 0.68 eV off (root mean square), where 0.5 was allowed and predicting no change gives 0.70. A change of insulator was 0.69 eV off for electrons, against 0.64, and 0.87 for holes, against 0.92. Without silica, both were about twice as far off as predicting no change. Against internal photoemission, the conduction edges of insulators other than silica lay 0.5 eV too low on silicon, on average, and 0.5 eV too high on germanium. Barriers for holes were 0.7 eV too high on average, and Al₂O₃'s and HfO₂'s on silicon 0.9 to 2.3 eV too high. Nine of the alloy channels weren't compared, SiGe among them. The channel's gap, which the barrier for electrons subtracts, is unchecked, as are the density, the permittivity and the bonds.", "properties": {}}, "caveats": ["The potential feels no long-range field, and it sets where the ions near the interface end up, and so the interface's dipole. Melting eight pairs again in r²SCAN moved their mean barriers by up to 0.7 eV, and the standard errors leave that out.", "A stack has a gap if r²SCAN gives it over 0.3 eV at its one k-point. The others are averaged in, and the mean is unsound if they are the majority.", "By our own rule, a cell is partly crystallised if its cations' strongest Bragg peak is over half a perfect crystal's. Glassy ones have 0.15 to 0.4 of it, and some lie between.", "The hybrid's gaps of these glasses can miss those of real films by about 2 eV either way. Silica's is 9.9 eV against a measured 8.9 (Afanas'ev and Stesmans, 2000)."], "this_stack": {"electron_barrier_ev": 0.809, "hole_barrier_ev": 3.382, "r2scan_gap_at_one_k_point_ev": 1.459}, "mean_of_all_stacks": {"electron_barrier_ev": 1.15, "hole_barrier_ev": 3.04, "percent_with_a_gap": 100.0}, "partly_crystallised": false, "strongest_bragg_peak_of_the_cations": 0.213, "mean_atom_of_the_channel_faces": {"bonds_to_insulator_anions": 2.25, "bonds_to_insulator_cations": 0.125, "bonds_along_the_face": 0.0, "share_with_under_four_bonds": 0.062}, "largest_force_left_ev_angstrom": 0.249, "quench_ps": 14.1, "structure_from_learned_potential": {"lattice_angstrom": [[11.771, 0.0, 0.0], [0.0, 11.771, 0.0], [0.0, 0.0, 31.229]], "sites_fractional": [["Al", 0.0397, 0.9828, 0.4892], ["In", 0.2164, 0.2262, 0.4662], ["Al", 0.9839, 0.4752, 0.4738], ["In", 0.2482, 0.7779, 0.4786], ["Al", 0.4906, 0.9696, 0.4746], ["In", 0.7645, 0.2796, 0.4721], ["Al", 0.4638, 0.5089, 0.4624], ["In", 0.7862, 0.7938, 0.481], ["As", 0.103, 0.3702, 0.4197], ["As", 0.3902, 0.1208, 0.4297], ["As", 0.1107, 0.8802, 0.4246], ["As", 0.3681, 0.6494, 0.4191], ["As", 0.6037, 0.3832, 0.4257], ["As", 0.8871, 0.1263, 0.4298], ["As", 0.6222, 0.8701, 0.427], ["As", 0.8905, 0.6343, 0.4315], ["Al", 0.9885, 0.2416, 0.3768], ["In", 0.2522, 0.0014, 0.378], ["Al", 0.9997, 0.7504, 0.3785], ["In", 0.2473, 0.4999, 0.3771], ["Al", 0.5006, 0.251, 0.3786], ["In", 0.7547, 0.0089, 0.3799], ["Al", 0.504, 0.7523, 0.3764], ["In", 0.7499, 0.5064, 0.3808], ["As", 0.1142, 0.125, 0.3298], ["As", 0.3858, 0.375, 0.3298], ["As", 0.1142, 0.625, 0.3298], ["As", 0.3858, 0.875, 0.3298], ["As", 0.6142, 0.125, 0.3298], ["As", 0.8858, 0.375, 0.3298], ["As", 0.6142, 0.625, 0.3298], ["As", 0.8858, 0.875, 0.3298], ["Al", 0.0, 0.0, 0.2827], ["In", 0.25, 0.25, 0.2827], ["Al", 0.0, 0.5, 0.2827], ["In", 0.25, 0.75, 0.2827], ["Al", 0.5, 0.0, 0.2827], ["In", 0.75, 0.25, 0.2827], ["Al", 0.5, 0.5, 0.2827], ["In", 0.75, 0.75, 0.2827], ["As", 0.1142, 0.375, 0.2356], ["As", 0.3858, 0.125, 0.2356], ["As", 0.1142, 0.875, 0.2356], ["As", 0.3858, 0.625, 0.2356], ["As", 0.6142, 0.375, 0.2356], ["As", 0.8858, 0.125, 0.2356], ["As", 0.6142, 0.875, 0.2356], ["As", 0.8858, 0.625, 0.2356], ["Al", 0.0, 0.25, 0.1885], ["In", 0.25, 0.0, 0.1885], ["Al", 0.0, 0.75, 0.1885], ["In", 0.25, 0.5, 0.1885], ["Al", 0.5, 0.25, 0.1885], ["In", 0.75, 0.0, 0.1885], ["Al", 0.5, 0.75, 0.1885], ["In", 0.75, 0.5, 0.1885], ["As", 0.1142, 0.125, 0.1413], ["As", 0.3858, 0.375, 0.1413], ["As", 0.1142, 0.625, 0.1413], ["As", 0.3858, 0.875, 0.1413], ["As", 0.6142, 0.125, 0.1413], ["As", 0.8858, 0.375, 0.1413], ["As", 0.6142, 0.625, 0.1413], ["As", 0.8858, 0.875, 0.1413], ["Al", 0.0059, 0.9994, 0.0933], ["In", 0.2446, 0.2529, 0.0921], ["Al", 0.9962, 0.5034, 0.093], ["In", 0.2493, 0.7546, 0.0942], ["Al", 0.5044, 0.9999, 0.0921], ["In", 0.7473, 0.2506, 0.0923], ["Al", 0.4946, 0.5029, 0.0954], ["In", 0.7465, 0.7563, 0.0938], ["As", 0.1042, 0.3766, 0.0437], ["As", 0.3826, 0.1226, 0.0474], ["As", 0.1323, 0.8899, 0.0457], ["As", 0.3863, 0.6283, 0.0477], ["As", 0.6113, 0.3888, 0.0478], ["As", 0.8901, 0.1229, 0.0454], ["As", 0.63, 0.8855, 0.0412], ["As", 0.8897, 0.6407, 0.0469], ["Al", 0.9494, 0.2817, 0.9985], ["In", 0.2551, 0.0226, 0.9873], ["Al", 0.0292, 0.7512, 0.0009], ["In", 0.2302, 0.5248, 0.0027], ["Al", 0.5032, 0.2513, 0.0059], ["In", 0.8197, 0.9606, 0.9926], ["Al", 0.5033, 0.7561, 0.0007], ["In", 0.7347, 0.5323, 0.003], ["O", 0.5149, 0.2483, 0.8854], ["O", 0.2495, 0.929, 0.7624], ["O", 0.3514, 0.448, 0.8427], ["O", 0.8052, 0.0644, 0.6736], ["O", 0.3897, 0.6295, 0.6276], ["O", 0.1862, 0.3119, 0.5341], ["Ta", 0.6687, 0.719, 0.5992], ["Ta", 0.2381, 0.4675, 0.5251], ["Zr", 0.1816, 0.0862, 0.7435], ["O", 0.506, 0.752, 0.9005], ["O", 0.1339, 0.7668, 0.6297], ["O", 0.5902, 0.954, 0.6912], ["O", 0.1629, 0.0697, 0.5893], ["Zr", 0.9995, 0.397, 0.6528], ["O", 0.1573, 0.5212, 0.8525], ["O", 0.025, 0.7298, 0.8967], ["O", 0.0531, 0.2867, 0.6092], ["Ta", 0.5235, 0.127, 0.9248], ["O", 0.595, 0.1601, 0.9766], ["Ta", 0.7742, 0.957, 0.878], ["O", 0.4204, 0.293, 0.962], ["O", 0.8254, 0.7093, 0.8022], ["Ta", 0.8721, 0.7338, 0.7411], ["O", 0.7021, 0.278, 0.7089], ["O", 0.6274, 0.0294, 0.8999], ["Zr", 0.3793, 0.3848, 0.9114], ["O", 0.796, 0.3149, 0.7975], ["O", 0.168, 0.1615, 0.9569], ["O", 0.1348, 0.8935, 0.5219], ["O", 0.7393, 0.5346, 0.9354], ["O", 0.9468, 0.3428, 0.7129], ["O", 0.5707, 0.3676, 0.8107], ["O", 0.1989, 0.9104, 0.9364], ["O", 0.7569, 0.7938, 0.9044], ["O", 0.052, 0.0826, 0.8834], ["O", 0.3408, 0.9163, 0.6808], ["Ta", 0.4523, 0.4636, 0.6217], ["O", 0.9505, 0.5929, 0.7267], ["Ta", 0.4314, 0.9486, 0.5643], ["O", 0.965, 0.8546, 0.9684], ["O", 0.9308, 0.7722, 0.6766], ["O", 0.2482, 0.226, 0.712], ["Zr", 0.4357, 0.6544, 0.5539], ["O", 0.5803, 0.5843, 0.5874], ["Ta", 0.6756, 0.0119, 0.6427], ["O", 0.8467, 0.0014, 0.9283], ["O", 0.8154, 0.6521, 0.6089], ["O", 0.3359, 0.4355, 0.4807], ["O", 0.7567, 0.8775, 0.6232], ["O", 0.3555, 0.4755, 0.5705], ["Ta", 0.279, 0.3814, 0.7174], ["O", 0.3577, 0.3919, 0.6608], ["O", 0.4379, 0.7372, 0.7061], ["O", 0.3935, 0.0382, 0.9333], ["O", 0.9466, 0.1, 0.5587], ["O", 0.8675, 0.8922, 0.7376], ["Zr", 0.128, 0.8958, 0.585], ["O", 0.5972, 0.1092, 0.8167], ["O", 0.6654, 0.8812, 0.8317], ["Ta", 0.2909, 0.6162, 0.8406], ["Ta", 0.0806, 0.1801, 0.563], ["O", 0.7108, 0.7048, 0.7332], ["Ta", 0.4608, 0.902, 0.7198], ["O", 0.0596, 0.9998, 0.7909], ["O", 0.6404, 0.1726, 0.6305], ["O", 0.9061, 0.1376, 0.7602], ["Ta", 0.1397, 0.8605, 0.7972], ["O", 0.9685, 0.953, 0.6168], ["O", 0.3873, 0.8857, 0.5042], ["Zr", 0.672, 0.2525, 0.8398], ["Zr", 0.8615, 0.4067, 0.9208], ["O", 0.5418, 0.3431, 0.6011], ["Zr", 0.1154, 0.6032, 0.7426], ["Ta", 0.4589, 0.461, 0.7903], ["Zr", 0.5827, 0.1538, 0.564], ["O", 0.5027, 0.5094, 0.9091], ["O", 0.8793, 0.3941, 0.4944], ["O", 0.7562, 0.3112, 0.8891], ["Ta", 0.0899, 0.2285, 0.9126], ["O", 0.6561, 0.2404, 0.5228], ["O", 0.4483, 0.0193, 0.761], ["Zr", 0.1961, 0.3457, 0.8226], ["O", 0.8309, 0.3841, 0.6371], ["Ta", 0.5303, 0.967, 0.8131], ["Zr", 0.934, 0.9587, 0.6832], ["Zr", 0.3619, 0.8583, 0.9111], ["Zr", 0.0429, 0.9041, 0.9083], ["Zr", 0.6789, 0.3357, 0.6492], ["O", 0.0751, 0.0358, 0.7], ["O", 0.2754, 0.6444, 0.5265], ["O", 0.3077, 0.8643, 0.5921], ["O", 0.1041, 0.1194, 0.5012], ["O", 0.4038, 0.1039, 0.5631], ["O", 0.1467, 0.4484, 0.6924], ["O", 0.5307, 0.8269, 0.7733], ["O", 0.1037, 0.6398, 0.9747], ["O", 0.7351, 0.0485, 0.5776], ["O", 0.599, 0.6641, 0.975], ["O", 0.5588, 0.0097, 0.5223], ["O", 0.3481, 0.3343, 0.7762], ["O", 0.5108, 0.592, 0.5046], ["O", 0.4423, 0.6183, 0.8166], ["Ta", 0.8534, 0.9428, 0.569], ["O", 0.4032, 0.8305, 0.9713], ["O", 0.622, 0.7172, 0.6551], ["O", 0.9488, 0.2321, 0.9446], ["O", 0.9778, 0.7857, 0.5723], ["O", 0.1456, 0.2003, 0.7903], ["O", 0.2381, 0.2896, 0.8847], ["O", 0.2818, 0.7021, 0.889], ["O", 0.5923, 0.5591, 0.7667], ["O", 0.0506, 0.4033, 0.9255], ["O", 0.7533, 0.811, 0.5478], ["O", 0.2623, 0.4903, 0.9368], ["O", 0.1621, 0.8779, 0.8545], ["Zr", 0.5611, 0.6192, 0.7053], ["O", 0.4223, 0.9399, 0.8539], ["O", 0.9129, 0.8837, 0.857], ["Ta", 0.8345, 0.2681, 0.7428], ["O", 0.033, 0.284, 0.8505], ["O", 0.0229, 0.5509, 0.6255], ["Zr", 0.0949, 0.5666, 0.9122], ["O", 0.1853, 0.4619, 0.7704], ["O", 0.0317, 0.7561, 0.7694], ["O", 0.5363, 0.9838, 0.6093], ["O", 0.2094, 0.682, 0.7025], ["O", 0.4113, 0.4959, 0.7308], ["O", 0.925, 0.5461, 0.8874], ["Zr", 0.8628, 0.7046, 0.8691], ["Ta", 0.9671, 0.6981, 0.6229], ["O", 0.8173, 0.0968, 0.8464], ["O", 0.6825, 0.6276, 0.8566], ["O", 0.5282, 0.7935, 0.5698], ["Ta", 0.6024, 0.6306, 0.9127], ["O", 0.2207, 0.697, 0.796], ["O", 0.8546, 0.392, 0.9867], ["Zr", 0.6453, 0.7046, 0.7997], ["Zr", 0.2982, 0.7552, 0.6569], ["Zr", 0.979, 0.1342, 0.8228], ["O", 0.5783, 0.48, 0.6661], ["O", 0.9018, 0.9322, 0.508], ["O", 0.0948, 0.5188, 0.5078]]}, "structure_after_r2scan": {"lattice_angstrom": [[11.771, 0.0, 0.0], [0.0, 11.771, 0.0], [0.0, 0.0, 31.229]], "sites_fractional": [["Al", 0.0373, 0.9909, 0.4998], ["In", 0.2237, 0.2257, 0.4616], ["Al", 0.9882, 0.4728, 0.4732], ["In", 0.2494, 0.7799, 0.4811], ["Al", 0.4972, 0.9683, 0.4749], ["In", 0.7676, 0.2809, 0.4715], ["Al", 0.4675, 0.5078, 0.4599], ["In", 0.7888, 0.7947, 0.4815], ["As", 0.106, 0.3704, 0.4185], ["As", 0.3956, 0.1181, 0.4289], ["As", 0.1061, 0.8834, 0.4297], ["As", 0.3674, 0.652, 0.42], ["As", 0.6068, 0.3803, 0.4251], ["As", 0.8898, 0.1261, 0.4311], ["As", 0.6252, 0.8662, 0.4273], ["As", 0.892, 0.634, 0.4323], ["Al", 0.9885, 0.2405, 0.3768], ["In", 0.249, 0.9969, 0.3793], ["Al", 0.0021, 0.7523, 0.3796], ["In", 0.2494, 0.5025, 0.3767], ["Al", 0.502, 0.2507, 0.3777], ["In", 0.7561, 0.0088, 0.3806], ["Al", 0.5037, 0.7516, 0.3764], ["In", 0.7518, 0.5073, 0.3807], ["As", 0.1142, 0.125, 0.3298], ["As", 0.3858, 0.375, 0.3298], ["As", 0.1142, 0.625, 0.3298], ["As", 0.3858, 0.875, 0.3298], ["As", 0.6142, 0.125, 0.3298], ["As", 0.8858, 0.375, 0.3298], ["As", 0.6142, 0.625, 0.3298], ["As", 0.8858, 0.875, 0.3298], ["Al", 0.0, 0.0, 0.2827], ["In", 0.25, 0.25, 0.2827], ["Al", 0.0, 0.5, 0.2827], ["In", 0.25, 0.75, 0.2827], ["Al", 0.5, 0.0, 0.2827], ["In", 0.75, 0.25, 0.2827], ["Al", 0.5, 0.5, 0.2827], ["In", 0.75, 0.75, 0.2827], ["As", 0.1142, 0.375, 0.2356], ["As", 0.3858, 0.125, 0.2356], ["As", 0.1142, 0.875, 0.2356], ["As", 0.3858, 0.625, 0.2356], ["As", 0.6142, 0.375, 0.2356], ["As", 0.8858, 0.125, 0.2356], ["As", 0.6142, 0.875, 0.2356], ["As", 0.8858, 0.625, 0.2356], ["Al", 0.0, 0.25, 0.1885], ["In", 0.25, 0.0, 0.1885], ["Al", 0.0, 0.75, 0.1885], ["In", 0.25, 0.5, 0.1885], ["Al", 0.5, 0.25, 0.1885], ["In", 0.75, 0.0, 0.1885], ["Al", 0.5, 0.75, 0.1885], ["In", 0.75, 0.5, 0.1885], ["As", 0.1142, 0.125, 0.1413], ["As", 0.3858, 0.375, 0.1413], ["As", 0.1142, 0.625, 0.1413], ["As", 0.3858, 0.875, 0.1413], ["As", 0.6142, 0.125, 0.1413], ["As", 0.8858, 0.375, 0.1413], ["As", 0.6142, 0.625, 0.1413], ["As", 0.8858, 0.875, 0.1413], ["Al", 0.0092, 0.9946, 0.0933], ["In", 0.2486, 0.2481, 0.0921], ["Al", 0.9995, 0.4989, 0.0922], ["In", 0.2521, 0.7507, 0.0939], ["Al", 0.5063, 0.996, 0.0923], ["In", 0.7501, 0.2467, 0.0926], ["Al", 0.498, 0.4981, 0.0946], ["In", 0.7509, 0.7507, 0.0935], ["As", 0.105, 0.3665, 0.0426], ["As", 0.3827, 0.1132, 0.0463], ["As", 0.1304, 0.8799, 0.0439], ["As", 0.3869, 0.6217, 0.0466], ["As", 0.6106, 0.3772, 0.0461], ["As", 0.8907, 0.1149, 0.0454], ["As", 0.63, 0.8774, 0.0409], ["As", 0.8906, 0.6326, 0.0448], ["Al", 0.9521, 0.2667, 0.9968], ["In", 0.2601, 0.0045, 0.9863], ["Al", 0.0294, 0.7404, 0.9976], ["In", 0.2325, 0.5139, 0.0021], ["Al", 0.5089, 0.2328, 0.0039], ["In", 0.8156, 0.9533, 0.9939], ["Al", 0.5071, 0.7448, 0.9999], ["In", 0.7396, 0.5159, 0.0019], ["O", 0.5099, 0.2325, 0.8816], ["O", 0.2611, 0.8881, 0.762], ["O", 0.3545, 0.4255, 0.8411], ["O", 0.8018, 0.0751, 0.6845], ["O", 0.395, 0.618, 0.6284], ["O", 0.2001, 0.3112, 0.5387], ["Ta", 0.6789, 0.7169, 0.5999], ["Ta", 0.2465, 0.469, 0.5237], ["Zr", 0.2072, 0.0563, 0.7447], ["O", 0.5065, 0.7339, 0.8985], ["O", 0.1401, 0.7724, 0.6301], ["O", 0.5876, 0.9555, 0.6921], ["O", 0.1905, 0.0863, 0.5937], ["Zr", 0.9946, 0.3921, 0.6506], ["O", 0.161, 0.4982, 0.8527], ["O", 0.0288, 0.7073, 0.8942], ["O", 0.0395, 0.2794, 0.6051], ["Ta", 0.5212, 0.1142, 0.9217], ["O", 0.5987, 0.1423, 0.9732], ["Ta", 0.7705, 0.9379, 0.878], ["O", 0.4247, 0.2706, 0.9592], ["O", 0.8252, 0.6883, 0.8021], ["Ta", 0.8744, 0.716, 0.7416], ["O", 0.696, 0.2777, 0.7051], ["O", 0.6183, 0.0164, 0.8915], ["Zr", 0.379, 0.3646, 0.9098], ["O", 0.8059, 0.252, 0.7861], ["O", 0.1669, 0.1369, 0.9532], ["O", 0.1416, 0.8978, 0.5276], ["O", 0.7374, 0.5139, 0.9337], ["O", 0.9424, 0.2991, 0.704], ["O", 0.5803, 0.3487, 0.805], ["O", 0.2033, 0.8885, 0.9355], ["O", 0.7551, 0.7751, 0.9038], ["O", 0.05, 0.0587, 0.88], ["O", 0.3401, 0.9089, 0.6809], ["Ta", 0.4407, 0.4488, 0.6239], ["O", 0.9507, 0.5749, 0.7222], ["Ta", 0.437, 0.9425, 0.5649], ["O", 0.9678, 0.8444, 0.9639], ["O", 0.9448, 0.7703, 0.6812], ["O", 0.2551, 0.2022, 0.7116], ["Zr", 0.4514, 0.6433, 0.5533], ["O", 0.6002, 0.5845, 0.5847], ["Ta", 0.6787, 0.0114, 0.6445], ["O", 0.8219, 0.9912, 0.9295], ["O", 0.8255, 0.6567, 0.6144], ["O", 0.3406, 0.4323, 0.4788], ["O", 0.7645, 0.8814, 0.6281], ["O", 0.3655, 0.4704, 0.5691], ["Ta", 0.2754, 0.3579, 0.7183], ["O", 0.3453, 0.3711, 0.6594], ["O", 0.4362, 0.7293, 0.7057], ["O", 0.3938, 0.0231, 0.931], ["O", 0.9934, 0.0519, 0.5557], ["O", 0.8621, 0.8738, 0.7411], ["Zr", 0.1302, 0.9153, 0.5902], ["O", 0.6005, 0.0908, 0.8102], ["O", 0.6624, 0.8596, 0.8311], ["Ta", 0.2935, 0.5924, 0.8407], ["Ta", 0.1058, 0.184, 0.5628], ["O", 0.7137, 0.6877, 0.7327], ["Ta", 0.4591, 0.8946, 0.7199], ["O", 0.0734, 0.9724, 0.7904], ["O", 0.6535, 0.1714, 0.629], ["O", 0.9309, 0.0929, 0.7503], ["Ta", 0.1461, 0.8308, 0.7963], ["O", 0.9689, 0.963, 0.6266], ["O", 0.392, 0.8877, 0.5051], ["Zr", 0.6827, 0.2293, 0.8322], ["Zr", 0.8605, 0.3867, 0.9183], ["O", 0.538, 0.3365, 0.602], ["Zr", 0.1156, 0.5784, 0.7397], ["Ta", 0.4622, 0.4406, 0.7885], ["Zr", 0.5929, 0.1475, 0.5635], ["O", 0.4992, 0.4928, 0.9086], ["O", 0.8873, 0.3887, 0.4949], ["O", 0.7618, 0.2935, 0.8818], ["Ta", 0.0871, 0.2042, 0.9099], ["O", 0.6654, 0.239, 0.5237], ["O", 0.4361, 0.0079, 0.7618], ["Zr", 0.1981, 0.3196, 0.8213], ["O", 0.8296, 0.395, 0.6357], ["Ta", 0.5304, 0.95, 0.8131], ["Zr", 0.9413, 0.9616, 0.6936], ["Zr", 0.3641, 0.8403, 0.9096], ["Zr", 0.0525, 0.8816, 0.9054], ["Zr", 0.6783, 0.3379, 0.6469], ["O", 0.1025, 0.0011, 0.7017], ["O", 0.2863, 0.6389, 0.5274], ["O", 0.3122, 0.8705, 0.5939], ["O", 0.1163, 0.1278, 0.5012], ["O", 0.4151, 0.0983, 0.5639], ["O", 0.1408, 0.4277, 0.693], ["O", 0.5329, 0.817, 0.7717], ["O", 0.1041, 0.6251, 0.9729], ["O", 0.7526, 0.0477, 0.5793], ["O", 0.6006, 0.651, 0.9734], ["O", 0.5695, 0.0046, 0.5222], ["O", 0.3493, 0.3119, 0.7759], ["O", 0.5199, 0.5864, 0.5025], ["O", 0.4459, 0.5957, 0.817], ["Ta", 0.8645, 0.9349, 0.5727], ["O", 0.4083, 0.8192, 0.9699], ["O", 0.6235, 0.7179, 0.6555], ["O", 0.9488, 0.2106, 0.9435], ["O", 0.979, 0.7968, 0.5781], ["O", 0.1569, 0.1705, 0.7898], ["O", 0.2365, 0.2688, 0.8835], ["O", 0.286, 0.6795, 0.8887], ["O", 0.5858, 0.5483, 0.7637], ["O", 0.0481, 0.3805, 0.9224], ["O", 0.7583, 0.8064, 0.5517], ["O", 0.262, 0.4687, 0.9366], ["O", 0.1708, 0.8499, 0.8536], ["Zr", 0.5636, 0.6166, 0.7028], ["O", 0.4184, 0.9225, 0.8523], ["O", 0.9118, 0.8629, 0.8583], ["Ta", 0.8323, 0.2106, 0.7281], ["O", 0.034, 0.2583, 0.8464], ["O", 0.0315, 0.5511, 0.6274], ["Zr", 0.0951, 0.5452, 0.9115], ["O", 0.1789, 0.4335, 0.7695], ["O", 0.033, 0.7303, 0.7693], ["O", 0.5498, 0.9806, 0.6093], ["O", 0.2091, 0.6614, 0.6997], ["O", 0.4031, 0.4723, 0.7305], ["O", 0.9245, 0.5275, 0.887], ["Zr", 0.8633, 0.6864, 0.869], ["Ta", 0.9785, 0.7, 0.6276], ["O", 0.8223, 0.0687, 0.8426], ["O", 0.6817, 0.6094, 0.8556], ["O", 0.5309, 0.789, 0.5706], ["Ta", 0.6015, 0.6123, 0.9121], ["O", 0.2225, 0.6664, 0.7945], ["O", 0.8566, 0.3757, 0.9842], ["Zr", 0.6448, 0.6869, 0.7996], ["Zr", 0.2997, 0.7457, 0.6572], ["Zr", 0.9805, 0.1101, 0.8168], ["O", 0.5701, 0.4756, 0.6648], ["O", 0.8976, 0.9228, 0.509], ["O", 0.1013, 0.5134, 0.5072]]}, "definitions": "The barrier for holes is the channel's valence edge less the insulator's, and that for electrons is the insulator's conduction edge less the channel's. By our own rule, the glass's valence edge passes over one filled level for every 20 anions, which in oxides usually puts it 0.2 to 0.7 eV under the highest, and with nitrogen can put it further. Its conduction edge passes over up to as many empty levels that are spread over fewer than ten atoms.", "run_times": ["r²SCAN and HSE06 on the channel's crystal in our DFT code (8 atoms): 322 s on 16 vCPUs (Intel Xeon).", "melt, quench and vibrations of the glass with PET-MAD, 6 runs (104 atoms): 978 to 2,252 s each on 4 vCPUs (AMD EPYC, Intel Xeon).", "r²SCAN relaxation of the glass in our DFT code, 6 runs (104 atoms): 138 to 628 s each on 16 vCPUs (AMD EPYC, Intel Xeon).", "levels of the glass in our DFT code, once with HSE06 and twice with dielectric-dependent PBE0, 6 runs (104 atoms): 210 to 450 s each on 16 vCPUs (AMD EPYC).", "melt and quench of the insulator on the channel with PET-MAD, 10 runs (230 atoms): 638 to 1,238 s each on 16 vCPUs (AMD EPYC, Intel Xeon).", "r²SCAN relaxation of the stack in our DFT code, 10 runs (230 atoms): 170 to 600 s each on 16 vCPUs (AMD EPYC, Intel Xeon)."]}